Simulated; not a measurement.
{"formula": "Ba3Pt2ZrO9", "space_group": "P6_3/mmc", "property": "electric field gradients and quadrupole couplings", "method": {"name": "r²SCAN", "program": "dft", "known_error": "In our tests on 74 crystals, 83 quadrupole couplings of various elements lay typically 10% from the measured ones, and within 25% four times in five, though small ones can be far off."}, "notes": ["The gradients are for atoms at rest. Vzz is the tensor's principal value of largest size. A coupling is the size of eQVzz/h, for the isotope's tabulated quadrupole moment Q (Stone, IAEA, INDC(NDS)-0833, 2021). A site's number counts its element's sites in the structure's order.", "Spin–orbit coupling is left out, which can move the gradients at and beside Pt. In our tests it moved some heavy elements' by next to nothing, and Bi's in Bi₂Se₃ by over half.", "The remaining notes are on the crystal's structure and ground state.", "In our tests on compounds of Rh, Ir, Pd, Pt or Au with oxygen or a halogen, the gap in r²SCAN was typically 30 to 50% narrower than HSE06's, which may itself be too wide.", "With spin–orbit coupling a gap in r²SCAN is usually too narrow, so it needn't be nearer the real one than the gap without."], "caution": "The crystal's structure or ground state is in some doubt; see the notes after the results.", "values": {"sites": {"Ba1": {"Vzz_1e21_V_per_m2": 4.45, "asymmetry": 0.0, "isotope": "137Ba", "quadrupole_coupling_size_MHz": 25.4, "highest_NQR_line_MHz": 12.7}, "Ba2": {"Vzz_1e21_V_per_m2": 5.57, "asymmetry": 0.0, "isotope": "137Ba", "quadrupole_coupling_size_MHz": 31.8, "highest_NQR_line_MHz": 15.9}, "Pt": {"Vzz_1e21_V_per_m2": null}, "Zr": {"Vzz_1e21_V_per_m2": 1.3, "asymmetry": 0.0, "isotope": "91Zr", "quadrupole_coupling_size_MHz": 5.51, "highest_NQR_line_MHz": 1.65}, "O1": {"Vzz_1e21_V_per_m2": -13.4, "asymmetry": 0.22, "Vzz_axis": "at right angles to c", "isotope": "17O", "quadrupole_coupling_size_MHz": 8.3, "highest_NQR_line_MHz": 2.47}, "O2": {"Vzz_1e21_V_per_m2": 10.7, "asymmetry": 0.03, "Vzz_axis": "along its bonds to Pt and Zr", "isotope": "17O", "quadrupole_coupling_size_MHz": 6.64, "highest_NQR_line_MHz": 1.99}}}, "structure": {"cell": {"a": 5.809, "c": 14.701}, "sites": [["Ba", "2b", 0, 0, 0.25], ["Ba", "4f", "1/3", "2/3", 0.0907], ["Pt", "4f", "1/3", "2/3", 0.6575], ["Zr", "2a", 0, 0, 0], ["O", "6h", 0.516, 0.032, 0.25], ["O", "12k", 0.1686, 0.3372, 0.5805]], "relaxed_in": "r²SCAN", "starting_structure": "a guess, made by putting other elements into another crystal's structure, and relaxing or resizing it with learned potentials"}, "ground_state": {"method": "r²SCAN", "program": "dft", "energy_above_hull_meV_per_atom": 0, "magnetic_order": "none"}, "notes_on_the_results": {"notes": ["In 10²¹ V/m², Vzz comes out as +2.5 (asymmetry 0.00) at Pt. That isn't given as a value, since it's what is left of large parts that cancel, on which our codes have disagreed.", "By Löwdin's projections, O1's p orbital along the axis of Vzz holds 1.84 electrons, and the two across it 1.53 each on average; O2's p orbital along the axis of Vzz holds 1.49 electrons, and the two across it 1.75 each on average. These counts move charge from anions to cations, so they compare only between sites with like neighbours, and to about 0.03 electron. In our tests such counts followed large changes of a gradient, but not always those of about 10%.", "The remaining notes are on the crystal's structure and ground state.", "The ground state's band edges weren't searched for again with spin–orbit coupling, so its gap with that may be too wide."]}, "run_times": {"this_property": ["r²SCAN single point with electric field gradients (30 atoms, 147 k-points): 13 s on 16 vCPUs (AMD EPYC).", "r²SCAN single point (30 atoms, 147 k-points): 13 s on 16 vCPUs (AMD EPYC).", "Together these used 6.9 vCPU-minutes."]}}